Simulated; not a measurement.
{"formula": "TlCl", "space_group": "Fm-3m", "property": "orbital make-up of the electronic states", "method": {"name": "r²SCAN+rVV10, with Löwdin's projections of the states", "program": "our DFT code", "known_error": "In our tests on 61 crystals, our DFT code and VASP agreed within 0.05 eV on a centre and 1 point on a share nine times in ten, but another choice of orbitals often changes a share by 10 to 60% of itself, and typically moves a centre by 0.1 eV, or by 0.3 for an early metal's d and 0.7 for a metal's p."}, "notes": ["Our DFT code projects the states on free atoms' orbitals, made orthogonal by Löwdin's method, and our own script averages over energy, so counts and shares are approximate.", "A shell's centre is the mean energy of the middle 80% of its filled states, over all its element's atoms, and its marks are the means around their 10% and 90% points. Its count includes its share of the bonds, so a formally empty shell has one too.", "Energies are from the valence-band top, and states are counted down to −17 eV. A shell may have gaps between its marks, so its centre is a mean and needn't be a level. Weight in a distant band can pull a mark far out, and the centre too.", "The shares of the highest filled and the lowest empty state are means over any states that are degenerate with them. Those within 0.3 eV can differ, since a flatter band nearby can outweigh that state.", "The rest of the states lies in shells that aren't named, such as most elements' outer s, or in no orbital, as between the atoms.", "These states are calculated without spin–orbit coupling, which would split Tl 6p.", "The remaining notes are on the crystal's structure and ground state.", "A real form can lie above another if it is made at high pressure or temperature. DFT can also misrank two forms, as r²SCAN puts rutile above anatase, and hcp Co above bcc.", "Without spin–orbit coupling, the gap in r²SCAN+rVV10 of a halide of Tl or Pb is typically about 10% too narrow.", "With spin–orbit coupling a gap in r²SCAN+rVV10 is usually too narrow, so it needn't be nearer the real one than the gap without."], "values": {"filled_shells": {"Tl 6s": {"electrons_per_atom": 1.9, "centre_eV": -3.63, "lower_mark_eV": -5.1, "upper_mark_eV": -0.7}, "Tl 6p": {"electrons_per_atom": 0.7, "centre_eV": null, "lower_mark_eV": null, "upper_mark_eV": -1.7}, "Cl 3p": {"electrons_per_atom": 5.4, "centre_eV": -2.31, "lower_mark_eV": -4.1, "upper_mark_eV": -0.9}}, "shares_within_0.3_eV_of_the_valence_band_top_percent": {"Cl 3p": 59, "Tl 6s": 38, "Tl 6p": 2, "the rest": 1}, "shares_within_0.3_eV_of_the_conduction_band_bottom_percent": {"Tl 6p": 82, "Cl 3p": 2, "Tl 6s": 1, "the rest": 15}, "shares_of_the_highest_filled_state_percent": {"Cl 3p": 60, "Tl 6s": 39}, "shares_of_the_lowest_empty_state_percent": {"Tl 6p": 84, "the rest": 16}}, "structure": {"cell": {"a": 6.363}, "sites": [["Tl", "4a", 0, 0, 0], ["Cl", "4b", 0.5, 0.5, 0.5]], "relaxed_in": "r²SCAN+rVV10", "starting_structure": "a calculated one from the Materials Project"}, "ground_state": {"method": "r²SCAN+rVV10", "program": "our DFT code", "energy_above_hull_meV_per_atom": 39, "magnetic_order": "none"}, "notes_on_the_results": {"notes": ["Part of Tl 6p lies far down, among the s bands, which pull its lower mark down to −14.6 eV, and can pull its centre too, which comes out at −4.80 eV, so neither is given as a value.", "The remaining notes are on the crystal's structure and ground state.", "The crystal lies 39 meV per atom above another structure of this formula, a measured one (COD 9008794) in space group Pm-3m."]}, "run_times": {"this_property": ["Our DFT code, r²SCAN+rVV10 single point with density of states (2 atoms, 7×7×7 k-mesh, 15×15×15 k-mesh for the density of states): 5 s on 4 vCPUs (AMD EPYC)."]}}